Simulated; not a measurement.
{"formula": "CoTaNbO6", "space_group": "P4_2nm", "property": "altermagnetism and spin splitting", "method": {"name": "r²SCAN+U (U = 2.3 eV on Co)", "program": "dft", "known_error": "Its classing of a given order agreed with a second analysis for all 137 antiferromagnets in our tests, so it is as sure as the calculated order and structure."}, "notes": ["These values belong to the calculated collinear order, which may well not be the real one, and another order would have others.", "In the calculated order, spins are opposed in half of the Co–Co pairs at 4.75 Å and in half at 5.68 Å. The real crystal's pattern can be another.", "The values leave out spin–orbit coupling.", "The remaining notes are on the crystal's structure and ground state.", "In our tests on oxides, the gap in r²SCAN with a U missed measured ones by 0.5 eV on average, and was about as often too wide as too narrow.", "r²SCAN+U can choose the wrong magnetic order, or give one to a crystal that really has none."], "structure": {"cell": {"a": 4.751, "c": 9.152}, "sites": [["Co", "2a", 0, 0, 0], ["Ta", "2a", 0, 0, 0.3314], ["Nb", "2a", 0, 0, 0.6694], ["O", "4c", 0.1889, 0.1889, 0.4997], ["O", "4c", 0.2042, 0.2042, 0.1765], ["O", "4c", 0.2047, 0.2047, 0.8236]], "relaxed_in": "r²SCAN+U (U = 2.3 eV on Co)", "starting_structure": "a calculated one from the Alexandria database"}, "values": {"is_altermagnet": false, "largest_spin_moment_within_a_sphere_μB": 2.62, "best_other_order_less_best_altermagnet_meV_per_magnetic_atom": -3.5}, "ground_state": {"method": "r²SCAN+U", "program": "dft", "energy_above_hull_meV_per_atom": 12, "magnetic_order": "antiferromagnetic"}, "notes_on_the_results": {"notes": ["It isn't an altermagnet, since a translation takes one spin's atoms to the other's, which makes the two spins' bands the same at every k-point. Of the orders that were searched, the best altermagnet lies 3.5 meV per Co higher. That compares the best order of each sort on the structure and k-points of the search's rougher runs, and so leaves out what each gains by relaxing."]}}